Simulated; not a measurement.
{"formula": "Sr2VO4", "space_group": "Pna2_1", "property": "orbital make-up of the electronic states", "method": {"name": "r²SCAN+U (U = 1 eV on V), with Löwdin's projections of the states", "program": "our DFT code", "known_error": "In our tests on eleven compounds of Cr to Ni, VASP's U, which acts on other orbitals than our DFT code's, gave the d states 1 to 9 points more of the valence edge, in one made the lowest empty state another band's, and moved the d states' centre up by up to 0.4 eV and the anion's p down by up to 0.6 in the five where those were compared, while another choice of orbitals often changes a share by 10 to 60% of itself."}, "notes": ["Our DFT code projects the states on free atoms' orbitals, made orthogonal by Löwdin's method, and our own script averages over energy, so counts and shares are approximate.", "A shell's centre is the mean energy of the middle 80% of its filled states, over all its element's atoms, and its marks are the means around their 10% and 90% points. Its count includes its share of the bonds, so a formally empty shell has one too.", "What a shell has below the lowest energy that is counted, as in the 2s bands of N, O and F, is left out, so its count can be short.", "Energies are from the valence-band top, and states are counted down to −12 eV. A shell may have gaps between its marks, so its centre is a mean and needn't be a level. Weight in a distant band can pull a mark far out, and the centre too.", "The U lowers the filled states of the shell that it acts on and raises the empty ones, so these figures depend on its size.", "The shares of the highest filled and the lowest empty state are means over any states that are degenerate with them. Those within 0.3 eV can differ, since a flatter band nearby can outweigh that state.", "The rest of the states lies in shells that aren't named, such as most elements' outer s, or in no orbital, as between the atoms. Most metals' empty p shells aren't projected on, so their neighbours' counts and shares take in part of that weight.", "The empty d shell of Sr is projected on for the shares, and not for the counts.", "The d shell of Sr is wide enough to take in part of the neighbours' states, so its weight in the filled states can be too high.", "The remaining notes are on the crystal's structure and ground state.", "A crystal with this formula and space group has been made, but this one began from another, predicted structure, and needn't have the same arrangement of atoms.", "r²SCAN+U can choose the wrong magnetic order, or give one to a crystal that really has none.", "A U can give moments to a compound with one d electron that really has none, as it does the metal SrVO₃, and VO₂, whose ions really pair."], "caution": "The crystal's structure or ground state is in some doubt; see the notes after the results.", "values": {"filled_shells": {"V 3d": {"electrons_per_atom": 3.1, "centre_eV": -4.22, "lower_mark_eV": -5.7, "upper_mark_eV": -0.2}, "O 2p": {"electrons_per_atom": 5.1, "centre_eV": -4.19, "lower_mark_eV": -5.5, "upper_mark_eV": -2.9}}, "shares_within_0.3_eV_of_the_valence_band_top_percent": {"V 3d": 65, "O 2p": 29, "Sr 4d": 4, "the rest": 2}, "shares_within_0.3_eV_of_the_conduction_band_bottom_percent": {"V 3d": 73, "O 2p": 19, "Sr 4d": 6, "the rest": 2}, "shares_of_the_highest_filled_state_percent": {"V 3d": 65, "O 2p": 29, "Sr 4d": 4, "the rest": 2}, "shares_of_the_lowest_empty_state_percent": {"V 3d": 74, "O 2p": 17, "Sr 4d": 7, "the rest": 2}}, "structure": {"cell": {"a": 14.03, "b": 5.805, "c": 10.136}, "sites": [["Sr", "4a", 0.0494, 0.2311, 0], ["Sr", "4a", 0.1205, 0.1903, 0.357], ["Sr", "4a", 0.1302, 0.7291, 0.778], ["Sr", "4a", 0.205, 0.6918, 0.1333], ["V", "4a", 0.0283, 0.2755, 0.6471], ["V", "4a", 0.2227, 0.6973, 0.4886], ["O", "4a", 0.012, 0.0647, 0.7693], ["O", "4a", 0.0274, 0.4694, 0.2173], ["O", "4a", 0.046, 0.7836, 0.0046], ["O", "4a", 0.1222, 0.8639, 0.5362], ["O", "4a", 0.1385, 0.3852, 0.5846], ["O", "4a", 0.1992, 0.1398, 0.1315], ["O", "4a", 0.209, 0.4501, 0.9251], ["O", "4a", 0.2426, 0.5073, 0.3536]], "relaxed_in": "r²SCAN+U (U = 1 eV on V)", "starting_structure": "a calculated one from the Open Quantum Materials Database"}, "ground_state": {"method": "r²SCAN+U", "program": "our DFT code", "energy_above_hull_meV_per_atom": 8, "magnetic_order": "antiferromagnetic"}, "notes_on_the_results": {"notes": ["The remaining notes are on the crystal's structure and ground state.", "Another structure of this formula, a measured one (COD 1008477) in space group I4/mmm, lies 8 meV per atom below the crystal.", "The electrons with a U may settle in several states, and this is the lowest that a search found in this cell."]}, "run_times": {"this_property": ["Our DFT code, r²SCAN+U single point with density of states, 2 runs (56 atoms, 45 k-points, 240-point k-mesh for the density of states, spin-polarised): 22 to 25 min each on 16 vCPUs (AMD EPYC).", "Of these, the runs added for the analysis of the shells (methods run: r²SCAN+U) used 5.7 vCPU-hours.", "Of these, the runs added for the analysis of the band edges (methods run: r²SCAN+U) used 6.7 vCPU-hours.", "A calculation may also rest on runs that weren't added for it."]}}